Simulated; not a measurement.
{"series": "The residual resistivity of amorphous Ti–B–N with Ti:B about 3:2", "what_changes": "the share of N", "about": "These values are gathered from the members' own records, and the series may have further members that aren't given here. A pair of members is compared in the methods that have both. The methods disagree on it if two put it in opposite orders, each by more than any stated margin, and it's otherwise too close to tell if one is within that margin. Signs are counted likewise. A percentage is null where the mean size is within the margin. Agreement between methods doesn't show that they're right.", "quantities": [{"quantity": "the residual resistivity, in µΩ·cm", "methods_and_checks": ["The Kubo–Greenwood formula on plane-wave DFT in VASP, with our own extrapolation from an added scattering rate η to none, in three glasses of about 140 atoms that a learned potential quenched, with their atoms at rest after relaxations by a learned potential and then PBEsol. The cells' scatter leaves a value unsure by several per cent or more, in all the methods alike, so close members' order is unsure. We haven't tested the size of the glass's cell, or the speed of its quench. This method missed its lab check on glasses. r²SCAN (or PBEsol, for one with moments) was off by a factor of 1.5 on average, where our limit for passing is 1.35, against the measured resistivities of 14 amorphous alloys of transition metals with Si, Al or N. It was too low for 12 of them, and sevenfold too low for the richest in Si. It also put two of Ti with Si in the wrong order, among three pairs that differ only in composition. All were of two elements, only one had N, and none had Cu, Ru, Rh, Ir, B, C, O or two transition metals."], "members": [{"member": "10.0 at.% N", "note": "Up to 4 of a cell's light atoms ended within 1.6 Å of another, and so are bonded to each other.", "r²SCAN": 218.0, "PBEsol": 208.0, "LDA": 205.0}, {"member": "25.0 at.% N", "note": "Up to 24 of a cell's light atoms ended within 1.6 Å of another, and so are bonded to each other.", "r²SCAN": 235.0, "PBEsol": 222.0, "LDA": 221.0}], "agreement": {"margin": 10.0, "all methods": {"on_each_member's_sign": {"agree": 2, "disagree": 0}, "on_each_pair's_order": {"agree": 1, "disagree": 0}}, "PBEsol against r²SCAN": {"on_each_member's_sign": {"agree": 2, "disagree": 0}, "on_each_pair's_order": {"agree": 1, "disagree": 0}, "mean_difference": -11.5, "mean_absolute_difference_as_percent_of_the_mean_size": 5.1, "mean_absolute_difference_in_changes_between_members_as_percent_of_their_mean_size": 17.6}, "LDA against r²SCAN": {"on_each_member's_sign": {"agree": 2, "disagree": 0}, "on_each_pair's_order": {"agree": 1, "disagree": 0}, "mean_difference": -13.5, "mean_absolute_difference_as_percent_of_the_mean_size": 6.0, "mean_absolute_difference_in_changes_between_members_as_percent_of_their_mean_size": 5.9}}}]}